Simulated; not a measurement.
{"film": "borophosphosilicate glass with three B and two P to 14 Si", "gas": "Cl₂", "method": "Plane-wave PAW DFT in VASP 6.6.1, at Γ, in fixed periodic cells with one neutral molecule or atom of the gas. The learned potential PET-MAD-S 1.6, with D3, proposed the sites and paths, and chose the optimiser's steps. Any structure here was then relaxed on r²SCAN+rVV10's own forces, with a cutoff of 400 eV and VASP's standard PAW datasets for most non-metals. Those settings also gave the vibrations, and leave multiple bonds such as N₂'s about 1% too long. Energies are single points at those structures, with more accurate datasets and a cutoff of 600 eV, in r²SCAN+rVV10, rev-vdW-DF2, PBE0-D3(BJ) and r²SCAN. The last lacks long-range dispersion, and any of them may prefer another site or path than the first's. Spin is assumed to be absent. Energies have no zero-point or thermal term, unless they say so.", "cells": "The film is modelled by 5 periodic cells, with no surface, which were chosen from 12 for a low energy and a wide gap. Each was built from chosen groups, with no dangling bond, by Wooten, Winer and Weaire's bond switching on our own rough springs, at a chosen 2.18 g/cm³, so its chemistry is assumed, and a deposited film has more defects. The learned potential PET-MAD-S 1.6 then relaxed each, with or without a brief anneal, and kept whichever of 40 or more local disturbances lowered it, and r²SCAN+rVV10 relaxed it to zero stress. This case tried 5 of them, with their atoms relaxed again in VASP.", "check_against_measurements": "This case has no verdict of its own. r²SCAN+rVV10's medians, with zero-point energy, were compared with measurements by marks that were set beforehand. For He, Ne, H₂, O₂, Ar and N₂ in plain, melt-quenched amorphous SiO₂ they're 0.07 eV from silica glass's heats of solution on average, and five bind too strongly. That passes the mark of 0.1 eV, but is 64% of their mean size, so it shows little more than that they're small. SiO₂ of ordinary density that was built by bond switching does the same.", "known_errors": "These are in r²SCAN+rVV10, with percentages of the values' mean size. A case's cells scatter by 0.12 eV (33%) on average, as a standard deviation, so a median of five is itself rough. In cells of 22 films, nearly all of light elements, eight k-points, relaxing at the final settings, or single points in a second code (our DFT code) each moved the value by at most 0.006 eV (under 2%) on average, as did eight copies of the cell with one molecule, in the learned potential. A harder search from another seed found a site more than 0.05 eV lower in 1 of 30 cells, by 0.38 eV (57% of that one).", "film_alone": {"atoms_in_a_cell": {"Si": 28, "B": 6, "P": 4, "O": 75}, "density_g_per_cm3": 2.26, "median_gap_at_Γ_eV": {"r²SCAN+rVV10": 5.76, "rev-vdW-DF2": 5.02, "PBE0-D3(BJ)": 7.77, "r²SCAN": 5.89}}, "definitions": "A cell's energy of solution is that of moving one molecule or atom from the vacuum to the lowest site found in that cell, and is negative where it binds. The gas has to stay whole, with no new covalent bond, though it may bind to a metal's ion, and H₂O, NH₃, HF and H₂ to any cation. The potential relaxed it from dozens of starts in each cell, and r²SCAN+rVV10 from the lowest few of those. A real film also has rare sites that cells so small lack, which could hold the first of a gas more tightly. The gas's vibrations are harmonic, with the film held. One whose force constant is negative or under 0.05 eV/Å² is listed as soft, and is raised to that wherever it's used. The film's strain energy is that of its atoms as they stand, with the gas taken away, minus the relaxed film's. Two of the film's atoms count as bonded up to 0.33 Å beyond their covalent radii's sum, but not a metal to a metal, Si or Ge, nor two cations that only share an edge. A bond is listed as broken or made only if their distance also changes by more than 0.5 Å.", "cells_with_a_value": 5, "free_gas_in_r²SCAN+rVV10": {"bonds_Å": [1.98], "wavenumbers_per_cm": [560]}, "median_energy_of_solution_eV": {"r²SCAN+rVV10": -0.49, "rev-vdW-DF2": -0.39, "PBE0-D3(BJ)": -0.38, "r²SCAN": -0.02}, "methods_with_dispersion_agree": {"on_the_sign": true, "spread_eV": 0.11, "as_a_percent_of_r²SCAN+rVV10's": 22}, "r²SCAN+rVV10's_median_with_the_gas's_zero-point_energy_eV": -0.46, "by_cell": {"cell 1": {"energy_above_the_free_gas_eV": {"r²SCAN+rVV10": -0.36, "rev-vdW-DF2": -0.25, "PBE0-D3(BJ)": -0.19, "r²SCAN": 0.12}, "r²SCAN+rVV10": {"zero-point_energy_above_the_free_gas's_eV": 0.04, "gas's_wavenumbers_per_cm": [100, 110, 130, 150, 170, 490], "gas's_bonds_Å": [2.012], "nearest_contacts_Å": "Cl···O 2.40, Cl···O 2.91, Cl···O 3.00, Cl···O 3.05, Cl···O 3.06, Cl···O 3.08", "gas's_Bader_charge": -0.07, "from_its_centre_to_the_untouched_film's_nearest_atom_Å": 2.87, "film's_largest_move_Å": "O 0.33", "film's_strain_energy_eV": 0.19, "film's_bonds_changed": "none", "gas's_atoms_from_its_centre_Å": "Cl 0.49 0.73 -0.49; Cl -0.49 -0.73 0.49", "film's_atoms_within_4_Å_of_that_centre": "O -1.87 -0.02 -2.38; O 1.95 -2.19 -0.81; O -0.67 1.22 2.82; O -3.20 0.42 -0.09; O 1.70 2.53 -1.53; O 1.88 0.83 2.81; O -0.13 -3.52 -0.28; Si 0.51 0.44 3.58; Si -3.31 -0.04 -1.65; O 2.28 -2.04 2.10; O 2.57 2.56 0.85; O 0.35 -1.17 3.61; O -3.04 -0.83 2.17; P -3.56 0.30 1.42; Si -1.05 -0.26 -3.75; P 1.28 -3.60 -0.97; O 3.81 -0.24 -1.10"}}, "cell 2": {"energy_above_the_free_gas_eV": {"r²SCAN+rVV10": -0.62, "rev-vdW-DF2": -0.55, "PBE0-D3(BJ)": -0.55, "r²SCAN": -0.19}, "r²SCAN+rVV10": {"zero-point_energy_above_the_free_gas's_eV": 0.02, "gas's_wavenumbers_per_cm": [40, 60, 80, 100, 120, 540], "gas's_bonds_Å": [1.989], "nearest_contacts_Å": "Cl···O 2.94, Cl···O 3.13, Cl···O 3.18, Cl···O 3.19, Cl···O 3.28, Cl···O 3.36", "gas's_Bader_charge": 0.0, "from_its_centre_to_the_untouched_film's_nearest_atom_Å": 3.0, "film's_largest_move_Å": "O 0.11", "film's_strain_energy_eV": 0.03, "film's_bonds_changed": "none", "gas's_atoms_from_its_centre_Å": "Cl -0.98 0.16 0.00; Cl 0.98 -0.16 0.00", "film's_atoms_within_4_Å_of_that_centre": "O 0.05 -2.29 2.10; O -0.14 3.09 -0.94; O 0.23 2.92 1.64; O 0.81 1.58 -2.92; B 0.67 -1.65 3.12; O -1.89 0.05 -3.06; Si -0.63 3.63 0.47; O -2.44 -2.50 1.43; B 2.14 1.70 -2.62; Si -0.18 2.82 -2.52; O 0.41 -1.27 -3.58; O 3.42 -1.62 0.77; Si -1.08 -3.33 1.69; O 2.02 -1.50 3.05"}}, "cell 3": {"energy_above_the_free_gas_eV": {"r²SCAN+rVV10": -0.49, "rev-vdW-DF2": -0.39, "PBE0-D3(BJ)": -0.38, "r²SCAN": -0.02}, "r²SCAN+rVV10": {"zero-point_energy_above_the_free_gas's_eV": 0.03, "gas's_wavenumbers_per_cm": [50, 80, 90, 130, 150, 530], "gas's_bonds_Å": [1.99], "nearest_contacts_Å": "Cl···O 2.66, Cl···O 3.02, Cl···O 3.05, Cl···O 3.08, Cl···O 3.12, Cl···O 3.16", "gas's_Bader_charge": -0.02, "from_its_centre_to_the_untouched_film's_nearest_atom_Å": 2.91, "film's_largest_move_Å": "O 0.15", "film's_strain_energy_eV": 0.06, "film's_bonds_changed": "none", "gas's_atoms_from_its_centre_Å": "Cl 0.72 0.67 -0.14; Cl -0.72 -0.67 0.14", "film's_atoms_within_4_Å_of_that_centre": "O 0.98 -2.05 -2.02; O 2.27 -2.03 0.05; O -1.49 1.06 2.53; O -1.38 2.63 -1.46; P 2.47 -2.01 -1.51; O -2.49 -2.44 1.05; O -3.00 2.02 0.53; Si -2.19 2.37 1.87; Si -2.90 2.21 -1.07; O 2.78 1.82 -2.03; O -3.34 0.86 -1.81; O -1.06 3.45 1.48; O 0.98 0.89 -3.70; O -1.55 -1.53 3.29; B -0.25 0.36 -3.94; O 3.31 -0.94 -2.02"}}, "cell 4": {"energy_above_the_free_gas_eV": {"r²SCAN+rVV10": -0.44, "rev-vdW-DF2": -0.35, "PBE0-D3(BJ)": -0.37, "r²SCAN": 0.01}, "r²SCAN+rVV10": {"zero-point_energy_above_the_free_gas's_eV": 0.03, "gas's_wavenumbers_per_cm": [40, 60, 90, 130, 150, 550], "gas's_bonds_Å": [1.979], "nearest_contacts_Å": "Cl···O 2.93, Cl···B 2.94, Cl···O 3.03, Cl···O 3.14, Cl···O 3.16, Cl···O 3.25", "gas's_Bader_charge": 0.02, "from_its_centre_to_the_untouched_film's_nearest_atom_Å": 2.73, "film's_largest_move_Å": "O 0.24", "film's_strain_energy_eV": 0.08, "film's_bonds_changed": "none", "gas's_atoms_from_its_centre_Å": "Cl -0.57 -0.31 0.75; Cl 0.57 0.31 -0.75", "film's_atoms_within_4_Å_of_that_centre": "O -2.26 -0.27 -1.76; O 2.40 -0.80 1.71; B 3.05 -0.03 0.79; O -1.99 -2.80 -0.80; O -1.76 2.59 1.73; O 3.20 1.32 0.97; Si -3.00 -1.60 -1.20; O -1.92 2.94 -0.80; O 3.54 -0.62 -0.35; O 1.24 -3.28 -0.94; O -0.31 1.62 3.36; Si -1.88 0.25 -3.25; O 1.30 -3.25 1.48; O -2.40 0.48 2.90; O -1.43 1.77 -3.15; Si 2.12 -2.21 2.43; O -3.68 1.39 0.45; Si -2.83 2.74 0.49; O -0.76 -0.74 -3.84"}}, "cell 5": {"energy_above_the_free_gas_eV": {"r²SCAN+rVV10": -0.53, "rev-vdW-DF2": -0.4, "PBE0-D3(BJ)": -0.41, "r²SCAN": -0.08}, "r²SCAN+rVV10": {"zero-point_energy_above_the_free_gas's_eV": 0.03, "gas's_wavenumbers_per_cm": [80, 90, 110, 130, 150, 520], "gas's_bonds_Å": [1.995], "nearest_contacts_Å": "Cl···O 2.81, Cl···O 2.82, Cl···O 2.98, Cl···O 3.12, Cl···O 3.13, Cl···P 3.17", "gas's_Bader_charge": -0.02, "from_its_centre_to_the_untouched_film's_nearest_atom_Å": 2.94, "film's_largest_move_Å": "O 0.15", "film's_strain_energy_eV": 0.06, "film's_bonds_changed": "none", "gas's_atoms_from_its_centre_Å": "Cl 0.36 0.61 0.71; Cl -0.36 -0.61 -0.71", "film's_atoms_within_4_Å_of_that_centre": "O 2.24 -2.00 0.47; O 1.49 1.73 -2.06; O 2.88 0.02 -1.16; B 2.18 0.57 -2.23; O -0.76 -1.03 3.12; O -2.76 -2.12 0.62; O -0.62 3.17 -1.44; Si 3.08 -1.57 -0.87; Si 0.18 2.48 -2.65; O -2.64 0.71 2.42; O 0.14 3.56 1.05; O -2.45 -2.01 -1.95; O -3.70 -0.24 -0.60; O -0.80 1.45 -3.41; O 0.73 2.32 2.91; P -3.31 -1.74 -0.81; O 1.65 -2.11 2.86"}}}, "run_times": ["r²SCAN+rVV10 relaxation and vibrations of the free gas, in VASP (2 atoms): 328 s on 16 vCPUs (AMD EPYC).", "single points in r²SCAN+rVV10, then rev-vdW-DF2, then r²SCAN, then PBE0-D3(BJ), in VASP, 16 runs (2 to 115 atoms): 321 to 1,851 s each on 16 vCPUs (AMD EPYC, Intel Xeon).", "r²SCAN+rVV10 relaxation of the film alone, in VASP, 10 runs (113 atoms): 293 to 1,216 s each on 16 vCPUs (AMD EPYC, Intel Xeon).", "the search for sites and paths with the learned potential PET-MAD-S 1.6, 5 runs (115 atoms): 3,398 to 10,638 s each on 16 vCPUs (AMD EPYC).", "r²SCAN+rVV10 relaxation of the gas at a site, in VASP, 15 runs (115 atoms): 145 to 1,099 s each on 16 vCPUs (AMD EPYC, Intel Xeon).", "r²SCAN+rVV10 search for the saddle at a top, in VASP, 26 runs (115 atoms): 359 to 999 s each on 16 vCPUs (AMD EPYC, Intel Xeon).", "r²SCAN+rVV10 relaxations from both sides of the highest top, in VASP, 5 runs (115 atoms): 1,333 to 3,258 s each on 16 vCPUs (AMD EPYC, Intel Xeon).", "single points in r²SCAN+rVV10, in VASP, 10 runs (113 atoms): 217 to 345 s each on 16 vCPUs (AMD EPYC, Intel Xeon).", "r²SCAN+rVV10 vibrations of the gas in the held film, in VASP, 10 runs (115 atoms): 736 to 1,748 s each on 16 vCPUs (AMD EPYC, Intel Xeon)."]}